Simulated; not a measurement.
{"formula": "Pb2CdSnCl8", "space_group": "P2/m", "property": "electric field gradients and quadrupole couplings", "method": {"name": "r²SCAN+rVV10", "program": "dft", "known_error": "In our tests on 74 crystals, 83 quadrupole couplings of various elements lay typically 10% from the measured ones, and within 25% four times in five, though small ones can be far off."}, "notes": ["The gradients are for atoms at rest. Vzz is the tensor's principal value of largest size. A coupling is the size of eQVzz/h, for the isotope's tabulated quadrupole moment Q (Stone, IAEA, INDC(NDS)-0833, 2021). A site's number counts its element's sites in the structure's order.", "Spin–orbit coupling is left out, which can move the gradients at and beside Pb and Sn. In our tests it moved some heavy elements' by next to nothing, and Bi's in Bi₂Se₃ by over half.", "We haven't compared a gradient at Pb with measurement, so the known error doesn't cover it.", "The remaining notes are on the crystal's structure and ground state.", "Without spin–orbit coupling, the gap in r²SCAN+rVV10 of a halide of Tl or Pb is typically about 10% too narrow.", "With spin–orbit coupling a gap in r²SCAN+rVV10 is usually too narrow, so it needn't be nearer the real one than the gap without."], "caution": "Some of these results are doubtful; see the notes after them.", "values": {"sites": {"Pb": {"Vzz_1e21_V_per_m2": -4.14, "asymmetry": 0.96}, "Cd": {"Vzz_1e21_V_per_m2": 1.87, "asymmetry": 0.6}, "Sn": {"Vzz_1e21_V_per_m2": 3.87, "asymmetry": 0.28}, "Cl1": {"Vzz_1e21_V_per_m2": 8.72, "asymmetry": 0.97, "isotope": "35Cl", "quadrupole_coupling_size_MHz": 17.2, "highest_NQR_line_MHz": 9.88}, "Cl2": {"Vzz_1e21_V_per_m2": -7.21, "asymmetry": 0.67, "Vzz_axis": "at 80° to its shortest bond (to Sn)", "isotope": "35Cl", "quadrupole_coupling_size_MHz": 14.2, "highest_NQR_line_MHz": 7.63}, "Cl3": {"Vzz_1e21_V_per_m2": -8.99, "asymmetry": 0.29, "Vzz_axis": "at 83° to its shortest bond (to Cd)", "isotope": "35Cl", "quadrupole_coupling_size_MHz": 17.8, "highest_NQR_line_MHz": 9.01}}}, "structure": {"cell": {"a": 6.349, "b": 8.446, "c": 6.558, "beta": 89.97}, "sites": [["Pb", "2i", 0, 0.2418, 0], ["Cd", "1g", 0.5, 0, 0.5], ["Sn", "1h", 0.5, 0.5, 0.5], ["Cl", "2m", 0.2707, 0, 0.835], ["Cl", "2n", 0.2529, 0.5, 0.8543], ["Cl", "4o", 0.2628, 0.2335, 0.3602]], "relaxed_in": "r²SCAN+rVV10", "starting_structure": "a calculated one from the Alexandria database"}, "ground_state": {"method": "r²SCAN+rVV10", "program": "dft", "energy_above_hull_meV_per_atom": 68, "magnetic_order": "none"}, "notes_on_the_results": {"notes": ["By Löwdin's projections, Cl1's p orbital along the axis of Vzz holds 1.78 electrons, and the two across it 1.88 each on average; Cl2's p orbital along the axis of Vzz holds 1.93 electrons, and the two across it 1.77 each on average; Cl3's p orbital along the axis of Vzz holds 1.95 electrons, and the two across it 1.79 each on average. These counts move charge from anions to cations, so they compare only between sites with like neighbours, and to about 0.03 electron. In our tests an imbalance of under 0.2 electron followed the gradient poorly.", "Where the asymmetry is near 1, Vzz's sign and axis say little."]}, "run_times": {"this_property": ["r²SCAN+rVV10 single point with electric field gradients (12 atoms, 108 k-points): 16 s on 16 vCPUs (Intel Xeon).", "r²SCAN+rVV10 single point (12 atoms, 108 k-points): 13 s on 16 vCPUs (Intel Xeon).", "Together these used 7.7 vCPU-minutes."]}}